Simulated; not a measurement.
{"formula": "CsTl2AgI4", "space_group": "Cmcm", "property": "orbital make-up of the electronic states", "method": {"name": "r²SCAN+rVV10, with Löwdin's projections of the states", "program": "our DFT code", "known_error": "In our tests on 61 crystals, our DFT code and VASP agreed within 0.05 eV on a centre and 1 point on a share nine times in ten, but another choice of orbitals often changes a share by 10 to 60% of itself, and typically moves a centre by 0.1 eV, or by 0.3 for an early metal's d and 0.7 for a metal's p."}, "notes": ["Our DFT code projects the states on free atoms' orbitals, made orthogonal by Löwdin's method, and our own script averages over energy, so counts and shares are approximate.", "A shell's centre is the mean energy of the middle 80% of its filled states, over all its element's atoms, and its marks are the means around their 10% and 90% points. Its count includes its share of the bonds, so a formally empty shell has one too.", "Energies are from the valence-band top, and states are counted down to −12 eV, or −17 for Cs 5p, Tl 6s, Tl 6p and I 5p. A shell may have gaps between its marks, so its centre is a mean and needn't be a level. Weight in a distant band can pull a mark far out, and the centre too.", "The shares of the highest filled and the lowest empty state are means over any states that are degenerate with them. Those within 0.3 eV can differ, since a flatter band nearby can outweigh that state.", "The empty d shell of Cs isn't projected on, so the other atoms' shares take in part of that weight.", "These states are calculated without spin–orbit coupling, which would split Cs 5p, I 5p and Tl 6p.", "The remaining notes are on the crystal's structure and ground state.", "r²SCAN+rVV10 puts Cu's and Ag's filled d levels too high, so such a compound's gap is typically 1 to 2 eV too narrow, and can close.", "With spin–orbit coupling a gap in r²SCAN+rVV10 is usually too narrow, so it needn't be nearer the real one than the gap without."], "caution": "Some of these results are doubtful; see the notes after them.", "values": {"filled_shells": {"Cs 5p": {"electrons_per_atom": 6.0, "centre_eV": -8.16, "lower_mark_eV": -8.3, "upper_mark_eV": -8.1}, "Tl 6s": {"electrons_per_atom": 2.0, "centre_eV": -4.2, "lower_mark_eV": -5.3, "upper_mark_eV": -0.6}, "Tl 6p": {"electrons_per_atom": 1.0, "centre_eV": null, "lower_mark_eV": null, "upper_mark_eV": -1.2}, "Ag 4d": {"electrons_per_atom": 9.9, "centre_eV": -3.19, "lower_mark_eV": -3.9, "upper_mark_eV": -1.4}, "I 5p": {"electrons_per_atom": 5.4, "centre_eV": -1.88, "lower_mark_eV": -3.9, "upper_mark_eV": -0.8}}, "shares_within_0.3_eV_of_the_valence_band_top_percent": {"I 5p": 68, "Tl 6s": 25, "Ag 4d": 3, "Tl 6p": 3, "the rest": 2}, "shares_within_0.3_eV_of_the_conduction_band_bottom_percent": {"Tl 6p": 33, "I 5p": 13, "the rest": 54}, "shares_of_the_highest_filled_state_percent": {"I 5p": 69, "Tl 6s": 26, "Ag 4d": 2, "Tl 6p": 2, "the rest": 1}, "shares_of_the_lowest_empty_state_percent": {"Tl 6p": 38, "I 5p": 9, "the rest": 52}}, "structure": {"cell": {"a": 4.833, "b": 16.593, "c": 17.08}, "sites": [["Cs", "4c", 0, 0.1078, 0.25], ["Tl", "8f", 0, 0.3675, 0.0545], ["Ag", "4c", 0, 0.836, 0.25], ["I", "4a", 0, 0, 0], ["I", "4c", 0, 0.4297, 0.25], ["I", "8f", 0, 0.2721, 0.621]], "relaxed_in": "r²SCAN+rVV10", "starting_structure": "a calculated one from the Alexandria database"}, "ground_state": {"method": "r²SCAN+rVV10", "program": "our DFT code", "energy_above_hull_meV_per_atom": 33, "magnetic_order": "none"}, "notes_on_the_results": {"notes": ["Part of Tl 6p lies far down, among the s bands, which pull its lower mark down to −12.1 eV, and can pull its centre too, which comes out at −3.67 eV, so neither is given as a value.", "The highest energy at which Cs 5p holds most of the states is −8.07 eV, and the next band begins 2.70 eV above that.", "The rest of the states lies in shells that aren't named, such as most elements' outer s, or in no orbital, as between the atoms. At the conduction-band bottom it is so large that the named shells are a poor description. Most metals' empty p shells aren't projected on, so their neighbours' counts and shares take in part of that weight."]}, "run_times": {"this_property": ["Our DFT code, r²SCAN+rVV10 single point with density of states (16 atoms, 108 k-points, 576-point k-mesh for the density of states): 2.4 min on 16 vCPUs (Intel Xeon)."]}}